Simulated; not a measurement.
{"formula": "Ti3Ir2Ga3", "space_group": "P-62m", "property": "electron–phonon coupling and superconductivity", "method": {"name": "Harmonic phonons and their coupling to the electrons by linear response in r²SCAN, without spin–orbit coupling, and then the isotropic Eliashberg equations, with an assumed μ* of 0.13, the conventional value (arXiv:cond-mat/9604124), which we take at the phonons' root mean square energy", "program": "dft", "known_error": "In our tests on 39 superconductors it gave 0.3 to 5.5 times the measured transition temperature, and typically 1.3 times, on 20 its λ was typically 1.5 times the value inferred from experiment, and a few metals that hardly superconduct, or don't, got transitions of up to 12 K."}, "notes": ["The mesh of phonons stands for a supercell 12 Å wide. The electrons' smearing of 0.4 eV, with which the phonons were calculated, can hide a weak charge-density wave. For the sums over the Fermi surface, the phonons and their coupling were interpolated onto a much denser mesh.", "Spin–orbit coupling is left out, which may matter with Ir.", "A transition temperature of zero means that none was found down to 0.1 K."], "caution": "Some of these results are doubtful; see the notes after them.", "structure": {"cell": {"a": 7.004, "c": 2.962}, "sites": [["Ti", "3f", 0.4026, 0, 0], ["Ir", "2d", "1/3", "2/3", 0.5], ["Ga", "3g", 0.7669, 0, 0.5]], "relaxed_in": "r²SCAN", "starting_structure": "a calculated one, made by putting other elements into a structure from the Materials Project or the Crystallography Open Database and relaxing it with the learned potential PET-OMat"}, "values": {"electron_phonon_coupling_lambda": 0.31, "lambda_by_the_element_that_moves": {"Ti": 0.12, "Ir": 0.06, "Ga": 0.14}, "three_lowest_branches_share_of_lambda_percent": 28, "most_strongly_coupled_share_of_the_zone_that_gives_half_of_lambda_percent": 26, "superconducting_temperature_K": 0.0, "superconducting_temperature_at_other_mu_star_K": {"0.10": 0.14, "0.16": 0}, "superconducting_temperature_anisotropic_K": 0.0, "sommerfeld_coefficient_with_phonon_enhancement_mJ_per_K2_per_mol_of_formula_units": 6.1, "states_of_both_spins_at_fermi_level_per_eV_per_atom": 0.24, "plasma_energy_eV": 2.1, "root_mean_square_fermi_speed_1e6_m_per_s": 0.33, "coupling_weighted_logarithmic_mean_phonon_energy_meV": 17, "coupling_weighted_root_mean_square_phonon_energy_meV": 20, "lambda_times_mean_square_phonon_energy_meV2": 130, "phonon_energy_below_which_half_of_lambda_lies_meV": 17, "highest_phonon_energy_meV": 42}, "ground_state": {"method": "r²SCAN", "program": "dft", "energy_above_hull_meV_per_atom": 61, "magnetic_order": "none"}, "notes_on_the_results": {"notes": ["The density of states is averaged over much less than 0.1 eV, and a mean over that range differs from it.", "With an eighth of the points on the mesh for the Fermi surface, λ comes out 3% lower. The full mesh's density of states is within 3% of the converged one. The phonons' own mesh wasn't refined."]}, "run_times": {"this_property": ["r²SCAN single point, 2 runs (8 atoms): 10 s (128 k-points) and 21 s (833 k-points) on 4 vCPUs (Intel Xeon).", "r²SCAN relaxation (8 atoms, 351 k-points, 3 steps): 21 s on 4 vCPUs (Intel Xeon).", "r²SCAN DFPT electron–phonon coupling with its ground state, Boltzmann resistivity and Eliashberg equations (8 atoms, 432 k-points, 16-point q-mesh, 5,488-point fine k- and q-mesh): 7.3 min on 60 vCPUs (Intel Xeon).", "Together these used 7.4 vCPU-hours."]}}